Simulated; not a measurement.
{"formula": "Cd3Te2Se", "space_group": "Cc", "property": "point defect", "of": {"defect": "Te on Se's site"}, "method": {"name": "DD-RSH-CAM supercell at one k-point, with the atoms held where r²SCAN+rVV10 left them after a search in PBEsol, and corrected for its size", "program": "VASP 6.6.1, with our DFT code for the band gap and the permittivities, and pydefect 0.10.1 for the correction"}, "notes": ["Charges from +2 to −2 were calculated, in a supercell of 48 atoms whose images lie 11.9 Å apart. There, at one mean-value k-point, away from Γ, VASP relaxed 15 defect structures with PBEsol, and then, with r²SCAN+rVV10, the best at each charge that the defect held. A relaxation stops, often at its first step in the second functional, once it is predicted to gain under 4 meV more in the first or 8 meV in the second, and that gain is counted. One that runs out of steps may have up to 50 meV left. The size correction (after Kumagai and Oba) uses a static permittivity of 10.4.", "An electron that might trap itself beside it wasn't sought. Only the nearest neighbours are listed, so longer bonds may be left out.", "The remaining notes are on the crystal's structure and ground state.", "Without spin–orbit coupling, a narrow gap in r²SCAN+rVV10 of a compound of Sb, Te, Hg or Tl can be too wide as well as too narrow.", "With spin–orbit coupling a gap in r²SCAN+rVV10 is usually too narrow, so it needn't be nearer the real one than the gap without."], "structure": {"cell": {"a": 7.808, "b": 13.531, "c": 7.801, "beta": 109.37}, "sites": [["Cd", "4a", 0, 0.0756, 0], ["Cd", "4a", 0.0038, 0.2404, 0.5182], ["Cd", "4a", 0.0236, 0.4164, 0.0196], ["Te", "4a", 0.3831, 0.0846, 0.1373], ["Te", "4a", 0.3844, 0.2533, 0.6368], ["Se", "4a", 0.3839, 0.42, 0.138]], "relaxed_in": "r²SCAN+rVV10", "starting_structure": "a calculated one from the Alexandria database"}, "values": {"host_band_gap_eV": 1.88, "stable_charges": [0], "transition_levels": []}, "ground_state": {"method": "r²SCAN+rVV10", "program": "our DFT code", "energy_above_hull_meV_per_atom": 7, "magnetic_order": "none"}, "notes_on_the_results": {"notes": ["VASP then ran DD-RSH-CAM on one of the defect's structures and on the perfect cell, with the atoms held. Those are the states that were stable in r²SCAN or might become so, and the hybrid hasn't tested any other charge. The valence-band top is the perfect cell's highest level, moved by r²SCAN's step from its k-point to the true top, and the gap of 1.9 eV is DD-RSH-CAM's by our DFT code. These values leave out spin–orbit coupling, which narrows the ground state's gap by 0.21 eV. DD-RSH-CAM's share of exact exchange falls from 100% at short range to 14% at long range, which is the inverse of the crystal's electronic permittivity, and is half way between at 0.4 Å.", "The defect is neutral at every Fermi level, with no level found in the gap. No positive state was found to be stable in the gap. No negative state was found to be stable in the gap.", "Counting from the valence-band top, the study from r²SCAN+rVV10's energies, in HSE06's gap of 1.5 eV, has no level in the gap.", "At a charge of 0, it has 4 Cd at 2.79 Å, where Se had 4 Cd at 2.66 Å."], "on_the_method": {"known_error": "This sort of defect wasn't checked systematically, but donors' levels deeper than 0.1 eV were 0.4 eV from measured ones on average, and anion vacancies' 0.2 eV."}}, "run_times": {"this_property": ["Our DFT code, r²SCAN DFPT permittivity and Born charges with their ground state (12 atoms, 4×4×4 k-mesh, 6×6×6 k-mesh for the density and further k-points of its own for the field's response): 8.2 min on 16 vCPUs (Intel Xeon).", "Our DFT code, RPA@r²SCAN dielectric matrix at one q-point with its ground state (12 atoms, 1 k-point, 1,622 empty bands, 150 eV screening cutoff): 39 s on 16 vCPUs (AMD EPYC).", "Our DFT code, DD-RSH-CAM single point (12 atoms, 36 k-points): 2.8 min on 16 vCPUs (AMD EPYC).", "Our DFT code, r²SCAN single point, 2 runs (12 atoms): 49 s (3×3×3 k-mesh) and 52 s (108 k-points) on 4 vCPUs.", "Our DFT code, r²SCAN single point with band energies, 2 runs (12 atoms, 3×3×3 k-mesh): 15 s (bands at 5 k-points) and 65 s (bands at 80 k-points) on 4 vCPUs.", "Our DFT code, HSE06 single point (12 atoms, 36 k-points): 3.1 min on 16 vCPUs (AMD EPYC).", "Our DFT code, r²SCAN single point with band energies (12 atoms, 60 k-points, bands at 4 k-points): 60 s on 4 vCPUs (Intel Xeon Platinum 8259CL).", "Our DFT code, r²SCAN DFPT Γ-point phonons, permittivity and Born charges with their ground state (12 atoms, 4×4×4 k-mesh, 6×6×6 k-mesh for the density and further k-points of its own for the field's response): 17 s on one H100 GPU.", "pydefect, finite-size charge corrections, 12 runs: 2 to 3 s each on 4 vCPUs, summing to 28 s.", "Its runs, timed or not, include those on the perfect crystal, and the semilocal search for the defect's structures."]}}